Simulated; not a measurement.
{"formula": "Cs4V2O7", "space_group": "C2/m", "property": "electric field gradients and quadrupole couplings", "method": {"name": "r²SCAN", "program": "dft", "known_error": "In our tests on 74 crystals, 83 quadrupole couplings of various elements lay typically 10% from the measured ones, and within 25% four times in five, though small ones can be far off."}, "notes": ["The gradients are for atoms at rest. Vzz is the tensor's principal value of largest size. A coupling is the size of eQVzz/h, for the isotope's tabulated quadrupole moment Q (Stone, IAEA, INDC(NDS)-0833, 2021). A site's number counts its element's sites in the structure's order.", "The remaining notes are on the crystal's structure and ground state.", "In a chromate or an alkali metal's vanadate, the gap in r²SCAN can be too wide, as four were by 15 to 23% in our tests."], "caution": "Some of these results are doubtful; see the notes after them.", "values": {"sites": {"Cs1": {"Vzz_1e21_V_per_m2": 3.93, "asymmetry": 0.29, "isotope": "133Cs", "quadrupole_coupling_size_MHz": 0.326, "highest_NQR_line_MHz": 0.069}, "Cs2": {"Vzz_1e21_V_per_m2": 9.0, "asymmetry": 0.59, "isotope": "133Cs", "quadrupole_coupling_size_MHz": 0.746, "highest_NQR_line_MHz": 0.154}, "Cs3": {"Vzz_1e21_V_per_m2": -5.19, "asymmetry": 0.34, "isotope": "133Cs", "quadrupole_coupling_size_MHz": 0.43, "highest_NQR_line_MHz": 0.091}, "V": {"Vzz_1e21_V_per_m2": 3.58, "asymmetry": 0.31, "Vzz_axis": "towards a neighbouring O", "isotope": "51V", "quadrupole_coupling_size_MHz": 4.5, "highest_NQR_line_MHz": 0.954}, "O1": {"Vzz_1e21_V_per_m2": 4.5, "asymmetry": 0.07, "isotope": "17O", "quadrupole_coupling_size_MHz": 2.79, "highest_NQR_line_MHz": 0.835}, "O2": {"Vzz_1e21_V_per_m2": 1.8, "asymmetry": 0.98, "isotope": "17O", "quadrupole_coupling_size_MHz": 1.12, "highest_NQR_line_MHz": 0.296}, "O3": {"Vzz_1e21_V_per_m2": -2.03, "asymmetry": 0.88, "isotope": "17O", "quadrupole_coupling_size_MHz": 1.26, "highest_NQR_line_MHz": 0.339}}}, "structure": {"cell": {"a": 11.072, "b": 6.737, "c": 7.838, "beta": 103.97}, "sites": [["Cs", "2a", 0, 0, 0], ["Cs", "2c", 0, 0, 0.5], ["Cs", "4i", 0.3266, 0, 0.2986], ["V", "4i", 0.3702, 0, 0.8056], ["O", "2b", 0, 0.5, 0], ["O", "4i", 0.232, 0, 0.8589], ["O", "8j", 0.1158, 0.2958, 0.3127]], "relaxed_in": "r²SCAN", "starting_structure": "a calculated one, made by putting other elements into a structure from the Materials Project or the Crystallography Open Database and relaxing it with the learned potential PET-OMat"}, "ground_state": {"method": "r²SCAN", "program": "dft", "energy_above_hull_meV_per_atom": 0, "magnetic_order": "none"}, "notes_on_the_results": {"notes": ["By Löwdin's projections, V's d orbitals hold 3.31 electrons, and dxy + dx²−y² − (dxz + dyz)/2 − dz² is +0.16, with z along the axis of Vzz. These counts move charge from anions to cations, so they compare only between sites with like neighbours, and to about 0.03 electron. A positive imbalance makes Vzz more positive, but uneven p orbitals, which aren't counted, often outweigh it.", "Where the asymmetry is near 1, Vzz's sign and axis say little."]}, "run_times": {"this_property": ["r²SCAN single point with electric field gradients (13 atoms, 144 k-points): 16 s on 4 vCPUs (AMD EPYC).", "r²SCAN single point (13 atoms, 144 k-points): 23 s on 4 vCPUs (AMD EPYC).", "Together these used 2.6 vCPU-minutes."]}}